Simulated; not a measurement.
{"formula": "Ca2HfVO6", "space_group": "C2/m", "property": "band gap", "method": {"name": "HSE06, without phonons or spin–orbit coupling, but for the values that name the coupling", "program": "dft", "known_error": "In our tests on seven magnetic oxides of Ti or V, HSE06's gap was 0.9 to 2.2 eV wider than the measured one."}, "notes": ["Whether the gap is direct is judged in the zone of the magnetic cell, which is twice as large as the crystal's primitive cell and folds its bands.", "Excitations within a partly filled d shell can absorb light far below this gap.", "That is with the moments along c, and is only an estimate, since a magnet's band edges may be other states in the two methods.", "The remaining notes are on the crystal's structure and ground state.", "r²SCAN+U can choose the wrong magnetic order, or give one to a crystal that really has none.", "A U can give moments to a compound with one d electron that really has none, as it does the metal SrVO₃, and VO₂, whose ions really pair."], "structure": {"cell": {"a": 9.426, "b": 5.572, "c": 5.546, "beta": 125.71}, "sites": [["Ca", "4i", 0.2487, 0, 0.7293], ["Hf", "2a", 0, 0, 0], ["V", "2d", 0, 0.5, 0.5], ["O", "4i", 0.2641, 0, 0.1687], ["O", "8j", 0.0533, 0.255, 0.3095]], "relaxed_in": "r²SCAN+U (U = 1 eV on V)", "starting_structure": "a calculated one from the Alexandria database"}, "values": {"band_gap_eV": 2.62, "gap_type": "indirect, but nearly direct", "least_direct_gap_eV": 2.63, "band_gap_with_spin_orbit_eV": 2.62, "sizes_of_the_largest_moments_within_atomic_spheres_μB": {"V": 0.78}}, "ground_state": {"method": "r²SCAN+U", "program": "dft", "energy_above_hull_meV_per_atom": 40, "band_gap_eV": 1.03, "band_gap_with_spin_orbit_eV": 1.03, "magnetic_order": "antiferromagnetic"}, "notes_on_the_results": {"notes": ["Spin–orbit coupling doesn't change the gap in r²SCAN+U on this structure, and so is taken not to change HSE06's."]}, "run_times": {"this_property": ["HSE06 single point with band energies (20 atoms, 32 k-points, bands at 1 k-point, spin-polarised): 79 s on 16 vCPUs (AMD EPYC)."]}}